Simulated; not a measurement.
{"formula": "CH5O3P", "space_group": "P2_1/c", "property": "refractive index and optical absorption", "method": {"name": "r²SCAN+rVV10 by independent particles, moved to HSE06's gap, without excitons, local fields, phonons or spin–orbit coupling", "program": "dft", "known_error": "In our tests on three crystals of molecules or rare-gas atoms the refractive index was 6 to 9% too high, partly because their relaxed cells are denser than the measured ones."}, "notes": ["The onsets rest on HSE06's gap, which is too narrow in such crystals, and leave out excitons, which lower a real edge and so take back much of that error, or reverse it. In our two tests, that gap lay 0.3 and 0.4 eV above the measured edge of absorption.", "The remaining notes are on the crystal's structure and ground state.", "In a crystal of molecules, the gap in r²SCAN+rVV10 was typically 35 to 45% narrower than by G₀W₀ in our tests."], "caution": "The crystal's structure or ground state is in some doubt; see the notes after the results.", "values": {"refractive_index_at_long_wavelengths": 1.53, "electronic_permittivity": 2.33, "refractive_index_at_589_nm": 1.54, "birefringence_at_long_wavelengths": 0.004, "birefringence_at_589_nm": 0.005, "abbe_number": 81, "onset_of_direct_absorption_at_1_per_μm_eV": 8.47, "onset_above_band_gap_eV": 0.35, "onset_of_direct_absorption_at_10_per_μm_eV": 9.54, "direct_absorption_at_589_nm_per_μm": 0, "efficiency_of_an_ideal_solar_cell_0.5_μm_thick_by_direct_absorption_percent": 0.0}, "structure": {"cell": {"a": 14.275, "b": 5.397, "c": 10.218, "beta": 110.06}, "sites": [["C", "4e", 0.2019, 0.193, 0.4924], ["C", "4e", 0.2951, 0.7105, 0.2976], ["H", "4e", 0.0549, 0.5078, 0.1845], ["H", "4e", 0.0605, 0.6796, 0.5064], ["H", "4e", 0.1948, 0.0003, 0.4587], ["H", "4e", 0.2069, 0.2001, 0.6012], ["H", "4e", 0.2682, 0.276, 0.481], ["H", "4e", 0.2289, 0.8004, 0.2261], ["H", "4e", 0.2914, 0.7068, 0.4024], ["H", "4e", 0.3001, 0.5207, 0.2646], ["H", "4e", 0.4415, 0.1863, 0.45], ["H", "4e", 0.4451, 0.0176, 0.1327], ["P", "4e", 0.0935, 0.1407, 0.8952], ["P", "4e", 0.4046, 0.6281, 0.8045], ["O", "4e", 0.0002, 0.7606, 0.5973], ["O", "4e", 0.0966, 0.1287, 0.7442], ["O", "4e", 0.105, 0.631, 0.4515], ["O", "4e", 0.3968, 0.1443, 0.3515], ["O", "4e", 0.4005, 0.6142, 0.6501], ["O", "4e", 0.5029, 0.2552, 0.5999]], "relaxed_in": "r²SCAN+rVV10", "starting_structure": "a measured one from the Crystallography Open Database"}, "ground_state": {"method": "r²SCAN+rVV10", "program": "dft", "energy_above_hull_meV_per_atom": 0, "magnetic_order": "none"}, "notes_on_the_results": {"notes": ["Every transition is moved up by 1.29 eV, which makes the least direct gap 8.12 eV, as in HSE06. That is also its band gap.", "The transition across r²SCAN+rVV10's least direct gap, at Γ, is forbidden or nearly so: its Kane energy 2|p|²/m is under 0.01 eV. The first transition at that point whose mean Kane energy is 1 eV or more lies 0.41 eV higher.", "Direct absorption that is under 1 per μm, but can still matter in a thick piece, begins at the least direct gap of 8.12 eV.", "Some polarisation reaches 1 per μm at 8.41 eV, and at 8.74 eV all of them do, a spread of 0.32 eV. The first polarisation lies along b and the last along c, 90° apart.", "Up to 15 eV, the mean ε₂, smoothed by 0.1 eV, has a peak of 3.4 at 12.9 eV.", "The remaining notes are on the crystal's structure and ground state.", "The crystal's relaxation moved far from the starting structure.", "Its volume ends 10% smaller and its cell's b ends 6% shorter than in the measured structure from which it began. The calculation leaves out thermal and zero-point expansion."]}, "run_times": {"this_property": ["HSE06 single point with band energies (80 atoms, 8 k-points, bands at 4 k-points): 18 s on 32 vCPUs (AMD EPYC).", "r²SCAN+rVV10 single point with independent-particle optics (80 atoms, 30 k-points, 335 bands, k·p interpolation between the k-points): 3.3 min on 16 vCPUs (Intel Xeon).", "r²SCAN+rVV10 single point with independent-particle optics (80 atoms, 30 k-points, 1 k-point for the optics, 144 empty bands): 37 s on 16 vCPUs (AMD EPYC).", "Together these used 72 vCPU-minutes."]}}